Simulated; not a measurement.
{"formula": "RhPd2Pt6", "space_group": "C2/m", "property": "magnetic ground state among collinear orders", "method": {"name": "r²SCAN", "program": "dft", "known_error": "On metals with no moment on V to Ni or in an f shell in our tests, it told rightly whether a magnet has a net moment or is an antiferromagnet in 4 of 7, gave moments to 7 of 18 that have no magnetic order, and made weak magnets' moments several times too large. Its competing phases and elements may have used any of our builds. Put on one zero, their energies agreed within 0.13 meV per atom in nine of ten, but about one magnetic run in fifty ended in another state."}, "notes": ["The values leave out spin–orbit coupling."], "values": {"magnetic_order": "none", "kind_of_order_is_decided_in_this_method": true, "net_moment_μB_per_formula_unit": 0.0}, "structure": {"cell": {"a": 7.199, "b": 4.734, "c": 8.194, "beta": 101.23}, "sites": [["Rh", "2a", 0, 0, 0], ["Pd", "4i", 0.334, 0, 0.556], ["Pt", "4i", 0.0034, 0, 0.6682], ["Pt", "4i", 0.3281, 0, 0.221], ["Pt", "4i", 0.3355, 0, 0.8898]], "relaxed_in": "r²SCAN", "starting_structure": "a calculated one from the Alexandria database"}, "ground_state": {"method": "r²SCAN", "program": "dft", "energy_above_hull_meV_per_atom": 51}, "notes_on_the_results": {"notes": ["No lower state came from starting with parallel or opposed spins."]}}